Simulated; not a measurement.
{"formula": "Tb3CuSnS7", "space_group": "P6_3", "property": "relaxed structure and formation energy", "method": {"name": "r²SCAN", "program": "our DFT code", "known_error": "On compounds of trivalent lanthanides with 4f in the core in our tests, it missed measured volumes by 1.5% and five formation enthalpies by 0.1 eV per atom on average. Its competing phases and elements may have used any of our builds. Put on one zero, their energies agreed within 0.13 meV per atom in nine of ten, but about one magnetic run in fifty ended in another state."}, "notes": ["A learned potential took the relaxation's first steps, and DFT finished it. No distortion of lower symmetry was looked for, except any that an order of spins or orbitals brings, so the crystal may be unstable against one.", "The values with spin–orbit coupling rest on a further run, with no atom moved. All the others leave it out.", "The hull is built from a list of measured and predicted phases of these elements, in the same method. Most of those were relaxed by a learned potential and then loosely by DFT, which in a few left the potential's cell as it was.", "A label such as S1 counts that element's sites, in the structure's order.", "Our list of phases has no other structure of this formula, so none was compared.", "Tb is calculated as trivalent, with its 4f electrons held in the core, so their moment and levels are left out. Its PAW file is pslibrary's, regenerated with an added f projector that was set by agreement with VASP.", "Holding 4f in the core leaves false steps in formation energy from one lanthanide to the next. The energy above the hull mostly cancels these steps. A frozen 4f shell overstates the lanthanides' contraction. In our r²SCAN tests against measured cells, insulators' volumes were typically 2% too large with Pr or Nd and 1 to 2% too small with Dy to Tm, against 0.5% too large with Y, La or Lu.", "r²SCAN puts Cu's and Ag's filled d levels too high, so such a compound's gap is typically 0.6 to 1.1 eV too narrow, and can close.", "Its values with spin–orbit coupling are our DFT code's without it, plus the changes that VASP finds in r²SCAN, since our DFT code can't add it with our PAW files that hold 4f electrons in the core."], "values": {"formation_energy_eV_per_atom": -1.677, "energy_above_hull_meV_per_atom": 1, "band_gap_eV": 1.86, "gap_is_direct": true, "least_direct_gap_eV": 1.86, "density_g_per_cm3": 5.69, "volume_Å3_per_atom": 21.47, "magnetic_order_without_4f_moments": "none", "formation_energy_with_spin_orbit_eV_per_atom": -1.671, "band_gap_with_spin_orbit_eV": 1.85, "least_direct_gap_with_spin_orbit_eV": 1.85, "dimensions_of_bonding": 3, "is_polar": true, "nearest_neighbours_Å": {"Cu–S": 2.21, "Sn–S": 2.38, "Tb–S": 2.73}, "neighbours": {"Tb": "7 S at 2.73 to 3.15 Å and 1 Cu at 3.13 Å [1 more S at 3.73 Å]", "Cu": "3 S at 2.21 Å, 2 Cu at 3.13 Å and 3 Tb at 3.13 Å [CuS₃ trigonal plane]", "Sn": "4 S (1 at 2.38 and 3 at 2.40 Å) [SnS₄ tetrahedron, angles 100 to 118°]", "S1": "1 Sn at 2.38 Å and 3 Tb at 2.85 Å", "S2": "1 Sn at 2.40 Å and 3 Tb (1 at 2.86, 1 at 2.90 and 1 at 3.15 Å)", "S3": "1 Cu at 2.21 Å and 3 Tb (1 at 2.73, 1 at 2.76 and 1 at 2.82 Å)"}, "shortest_distances_of_other_pairs_Å": {"Tb–Sn": 3.76}, "lowest_mixture_of_other_formulas": [{"formula": "Tb2S3", "space_group": "Pnma", "share_of_atoms": 0.625, "formation_energy_eV_per_atom": -2.41, "structure_is_from": "the Materials Project"}, {"formula": "Cu3SnS4", "space_group": "I-42m", "share_of_atoms": 0.222, "formation_energy_eV_per_atom": -0.435, "structure_is_from": "Alexandria"}, {"formula": "SnS2", "space_group": "P-3m1", "share_of_atoms": 0.083, "formation_energy_eV_per_atom": -0.492, "structure_is_from": "the Materials Project"}, {"formula": "Sn2S3", "space_group": "Pnma", "share_of_atoms": 0.069, "formation_energy_eV_per_atom": -0.491, "structure_is_from": "the Materials Project"}], "energy_above_that_mixture_meV_per_atom": 1}, "measured": ["Measured: density 5.79 g/cm³ (hexagonal, calculated from X-ray cell).", "Measured: density 5.79 g/cm³ (hexagonal, X-ray density)."], "structure": {"cell": {"a": 9.756, "c": 6.251}, "sites": [["Tb", "6c", 0.1522, 0.3601, 0], ["Cu", "2a", 0, 0, 0.1122], ["Sn", "2b", "1/3", "2/3", 0.4342], ["S", "2b", "1/3", "2/3", 0.815], ["S", "6c", 0.0829, 0.5615, 0.2555], ["S", "6c", 0.1152, 0.2604, 0.5802]], "relaxed_in": "r²SCAN", "before_relaxation": {"source": "a calculated one from the Materials Project", "space_group": "P6_3", "cell": {"a": 9.819, "c": 6.213}, "sites": [["Tb", "6c", 0.1491, 0.3592, 0], ["Cu", "2a", 0, 0, 0.099], ["Sn", "2b", "1/3", "2/3", 0.4342], ["S", "2b", "1/3", "2/3", 0.8199], ["S", "6c", 0.0825, 0.5634, 0.2532], ["S", "6c", 0.1134, 0.2612, 0.5729]]}}, "notes_on_the_results": {"notes": ["Through its 7 S, Tb shares edges with 4 Tb, 1 Cu and 1 Sn, and corners with 6 Tb, 1 Cu and 2 Sn. Through its 3 S, Cu shares edges with 3 Tb, and corners with 3 Tb. Through its 4 S, Sn shares edges with 3 Tb, and corners with 6 Tb.", "The formation energy is relative to hcp Tb (taken without spin, though weak 5d moments would lower that metal by about 20 meV per atom in r²SCAN with 4f frozen), fcc Cu, grey Sn and orthorhombic S₈.", "The relaxed crystal is itself among the listed phases, one from the Materials Project, and the Materials Project or the COD lists a sample in its space group.", "No moments survive from a start with parallel spins.", "The band gap is direct, at a point near k = (0, 0, 0.35). Here k is in the reciprocal axes of the conventional cell.", "In VASP's r²SCAN, the gap with spin–orbit coupling is 1.85 eV, against 1.86 eV without it."]}, "run_times": {"relaxation_and_ground_state": ["The learned potential PET-OMat, first guess at the structure, which DFT may not use (24 atoms): 11 s on 4 vCPUs (AMD EPYC).", "Our DFT code, r²SCAN single point (24 atoms, 36 k-points, spin-polarised): 44 s on 4 vCPUs (AMD EPYC).", "Our DFT code, r²SCAN single point (24 atoms, 96 k-points): 16 s on 16 vCPUs (AMD EPYC).", "Our DFT code, r²SCAN relaxation (24 atoms, 36 k-points, 6 steps): 22 s on 16 vCPUs (AMD EPYC).", "Our DFT code, r²SCAN single point with band energies, 2 runs (24 atoms, 36 k-points): 21 s (bands at 13 k-points) and 28 s (bands at 53 k-points) on 16 vCPUs (AMD EPYC).", "Our DFT code, r²SCAN single point with band energies (24 atoms, 36 k-points, bands at 6 k-points): 26 s on 4 vCPUs (AMD EPYC)."]}}